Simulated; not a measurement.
{"material": "HfSe₂ on HfSSe", "family": "stacked monolayers of transition-metal dichalcogenides", "design": {"first": "HfSSe", "second": "HfSe2"}, "what": "The band offsets of one monolayer on another. The barrier for an electron is the second sheet's conduction edge less the first's, and for a hole the first's valence edge less the second's. Where a sheet's two faces are of different elements, the one named last faces the other sheet. A polar sheet's free structure may be given either way up. No sheet's stability was tested. Structures are Cartesian, in Å.", "method": "Each free sheet is relaxed in r²SCAN+rVV10 within its structure type, after a rough relaxation in PBEsol. Its band edges against the vacuum are HSE06's, with r²SCAN's shift by spin–orbit coupling. A slightly strained common cell, relaxed in r²SCAN+rVV10, adds the dipole that joining makes. It stands for a twisted or incommensurate stack, on which the spacing and binding depend. The sheets' mixing of states and screening of each other are left out, as are excitons, and an alloy is one ordered cell. All is in VASP, without spin polarisation.", "check_against_measurements": {"summary": "Five measured barriers for electrons, all between dichalcogenides of Mo, W or Pt, were missed by 0.07 eV on average, and the difference between two that share a sheet by 0.13 eV, against 0.29 for predicting no change. Three are differences of excitons' energies that neglect their binding, so are probably too small (Baranowski 2017, Catanzaro 2023, Zhao 2024), one is converted from a valence offset (Li 2021, with Goryca 2019's gaps), and the only one from tunnelling spectra was missed by 0.26 eV (Zhang 2025). No polar sheet, no sheet of Zr, Hf or Pd, and no gap or binding energy was checked.", "properties": {"barrier for electrons": {"bar": "missed, with only five measured junctions and four independent changes, where it asks for six of each (their error in a change was 0.13 eV, against 0.29 for predicting none)", "least_change_taken_as_resolved": "0.3 eV"}}, "failed": {"barrier for holes": "an error in a change of 1.12 eV, against a bar of 0.35 and 1.07 for predicting no change, mostly through three doubtful measurements among nine"}}, "caution": "Some of these results are doubtful; see the notes after them.", "first": {"name": "HfSSe", "formula": "HfSeS", "structure_type": "octahedra, like CdI₂", "edges_against_the_facing_vacuum_eV": {"r2SCAN": {"valence": -6.143, "conduction": -4.984}, "HSE06": {"valence": -6.394, "conduction": -4.838}, "HSE06_with_spin_orbit_shift": {"valence": -6.246, "conduction": -4.835}}, "edges_in_this_cell's_zone": ["Γ", "M"], "gap_eV": 1.411, "least_direct_gap_eV": 2.289, "vacuum_rise_from_far_to_facing_side_eV": 0.069, "before_relaxing": {"symbols": ["S", "Hf", "Se"], "cell": [[3.6465, 0.0, 0.0], [-1.82325, 3.157962, 0.0], [0.0, 0.0, 17.129279]], "positions": [[-0.0, 2.105308, 7.0], [0.0, 0.0, 8.438812], [1.82325, 1.052654, 10.129279]]}, "relaxed": {"symbols": ["S", "Hf", "Se"], "cell": [[3.689182, 0.0, 0.0], [-1.844591, 3.194925, 0.0], [0.0, 0.0, 16.992775]], "positions": [[-0.0, 2.12995, 7.0], [-0.0, 0.0, 8.385896], [1.844591, 1.064975, 9.992775]]}}, "second": {"name": "HfSe2", "formula": "HfSe2", "structure_type": "octahedra, like CdI₂", "edges_against_the_facing_vacuum_eV": {"r2SCAN": {"valence": -5.887, "conduction": -4.928}, "HSE06": {"valence": -6.115, "conduction": -4.794}, "HSE06_with_spin_orbit_shift": {"valence": -5.924, "conduction": -4.792}}, "edges_in_this_cell's_zone": ["Γ", "M"], "gap_eV": 1.132, "least_direct_gap_eV": 2.052, "vacuum_rise_from_far_to_facing_side_eV": -0.0, "before_relaxing": {"symbols": ["Se", "Hf", "Se"], "cell": [[3.861, 0.0, 0.0], [-1.9305, 3.343724, 0.0], [0.0, 0.0, 17.046895]], "positions": [[-0.0, 2.229149, 7.0], [0.0, 0.0, 8.523448], [1.9305, 1.114575, 10.046895]]}, "relaxed": {"symbols": ["Se", "Hf", "Se"], "cell": [[3.752469, 0.0, 0.0], [-1.876235, 3.249734, 0.0], [0.0, 0.0, 17.114778]], "positions": [[-0.0, 2.166489, 7.0], [-0.0, 0.0, 8.557389], [1.876235, 1.083245, 10.114778]]}}, "alignment": "type II, with electrons in HfSSe and holes in HfSe₂, 1.09 eV apart", "barriers_from_first_into_second_eV": {"electron": 0.047, "hole": -0.326}, "stack": {"principal_strains": [[0.0086, 0.0086], [-0.0084, -0.0084]], "spacing_A": 3.438, "rigid_binding_meV_per_A2": 13.86, "rise_of_second_sheet_by_the_dipole_eV": 0.003, "before_relaxing": {"symbols": ["S", "Hf", "Se", "S", "Hf", "Se", "S", "Hf", "Se", "S", "Hf", "Se", "S", "Hf", "Se", "S", "Hf", "Se", "S", "Hf", "Se", "Se", "Hf", "Se", "Se", "Hf", "Se", "Se", "Hf", "Se", "Se", "Hf", "Se", "Se", "Hf", "Se", "Se", "Hf", "Se", "Se", "Hf", "Se"], "cell": [[9.844735, 0.0, 0.0], [4.922367, 8.525791, 0.0], [0.0, 0.0, 23.383553]], "positions": [[9.844735, 5.68386, 7.0], [8.438344, 7.307821, 8.385896], [7.735149, 5.27787, 9.992775], [3.515977, 4.46589, 7.0], [11.954321, 6.089851, 8.385896], [11.251126, 4.0599, 9.992775], [7.031953, 3.24792, 7.0], [5.625563, 4.87188, 8.385896], [4.922367, 2.84193, 9.992775], [10.54793, 2.02995, 7.0], [9.141539, 3.65391, 8.385896], [8.438344, 1.62396, 9.992775], [4.219172, 0.81198, 7.0], [2.812781, 2.43594, 8.385896], [2.109586, 0.40599, 9.992775], [12.657516, 8.119801, 7.0], [6.328758, 1.21797, 8.385896], [10.54793, 7.713811, 9.992775], [6.328758, 6.901831, 7.0], [0.0, 0.0, 8.385896], [4.219172, 6.495841, 9.992775], [12.26432, 5.447871, 16.383553], [11.561125, 7.477821, 14.826164], [10.154734, 5.85386, 13.268775], [8.748344, 4.229901, 16.383553], [8.045149, 6.259851, 14.826164], [6.638757, 4.63589, 13.268775], [1.71639, 1.79396, 16.383553], [10.85793, 3.82391, 14.826164], [9.451539, 2.19995, 13.268775], [5.232367, 3.01193, 16.383553], [4.529172, 5.04188, 14.826164], [3.122781, 3.41792, 13.268775], [8.045149, 0.57599, 16.383553], [7.341953, 2.60594, 14.826164], [5.935562, 0.98198, 13.268775], [9.451539, 7.883811, 16.383553], [3.825977, 1.38797, 14.826164], [7.341953, 8.2898, 13.268775], [5.935562, 6.665841, 16.383553], [0.31, 0.17, 14.826164], [13.670711, 7.07183, 13.268775]]}, "relaxed": {"symbols": ["S", "Hf", "Se", "S", "Hf", "Se", "S", "Hf", "Se", "S", "Hf", "Se", "S", "Hf", "Se", "S", "Hf", "Se", "S", "Hf", "Se", "Se", "Hf", "Se", "Se", "Hf", "Se", "Se", "Hf", "Se", "Se", "Hf", "Se", "Se", "Hf", "Se", "Se", "Hf", "Se", "Se", "Hf", "Se"], "cell": [[9.844735, 0.0, 0.0], [4.922367, 8.525791, 0.0], [0.0, 0.0, 23.543474]], "positions": [[9.845186, 5.683952, 7.000293], [8.438405, 7.307534, 8.371798], [7.738474, 5.279986, 9.965404], [3.516782, 4.465959, 7.000083], [11.953728, 6.089689, 8.372326], [11.249488, 4.059899, 9.969758], [7.032269, 3.246623, 7.000296], [5.626026, 4.871384, 8.371205], [4.923432, 2.842156, 9.971673], [10.548605, 2.030575, 7.0], [9.142002, 3.653871, 8.372199], [8.435346, 1.621726, 9.964412], [4.218265, 0.812686, 7.000329], [2.812845, 2.436967, 8.371354], [2.10756, 0.409483, 9.958316], [12.656437, 8.120997, 7.00017], [6.328215, 1.217712, 8.370525], [10.547836, 7.713063, 9.969311], [6.32831, 6.900445, 7.000163], [-0.000192, 0.000139, 8.371738], [4.221314, 6.49282, 9.958003], [12.264092, 5.447956, 16.543209], [11.560356, 7.478293, 14.972572], [10.154057, 5.853045, 13.397472], [8.748186, 4.230126, 16.542927], [8.045255, 6.259156, 14.97259], [6.635178, 4.634292, 13.402473], [1.717023, 1.794261, 16.543419], [10.858205, 3.824266, 14.973266], [9.455504, 2.201867, 13.40421], [5.233298, 3.011975, 16.543474], [4.529255, 5.041414, 14.972119], [3.123246, 3.41746, 13.398675], [8.045372, 0.576809, 16.543426], [7.341612, 2.605518, 14.971755], [5.935998, 0.982883, 13.398484], [9.451192, 7.88311, 16.543151], [3.826453, 1.388248, 14.971658], [7.343408, 8.286282, 13.409587], [5.935561, 6.665322, 16.543003], [0.310031, 0.170392, 14.972081], [13.668421, 7.075474, 13.410309]]}}, "notes_on_the_results": {"warnings": ["One barrier is too near zero for this method to settle the type of alignment."]}, "run_times": ["r²SCAN+rVV10 relaxation of a free sheet in VASP, on 9×9 k-points, 2 runs (3 atoms): 416 to 1,118 s each on 16 vCPUs (AMD EPYC).", "r²SCAN and HSE06 bands of a free sheet in VASP, on 12×12 k-points, 2 runs (3 atoms): 106 to 145 s each on 16 vCPUs (Intel Xeon).", "r²SCAN bands of a free sheet with spin–orbit coupling in VASP, on 24×24 k-points, 2 runs (3 atoms): 241 to 318 s each on 16 vCPUs (AMD EPYC, Intel Xeon).", "r²SCAN+rVV10 search for the stack's spacing in VASP, on 3×3 k-points (42 atoms): 3,127 s on 16 vCPUs (Intel Xeon).", "r²SCAN+rVV10 relaxation of the stack in VASP, on 3×3 k-points (42 atoms): 1,914 s on 16 vCPUs (Intel Xeon).", "r²SCAN+rVV10 energy and dipole of the stack in VASP, on 3×3 k-points (42 atoms): 1,097 s on 16 vCPUs (AMD EPYC).", "r²SCAN+rVV10 energy and dipole of the stack's lower sheet in VASP, on 3×3 k-points (21 atoms): 640 s on 16 vCPUs (AMD EPYC).", "r²SCAN+rVV10 energy and dipole of the stack's upper sheet in VASP, on 3×3 k-points (21 atoms): 1,076 s on 16 vCPUs (Intel Xeon)."]}